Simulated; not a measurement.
{"formula": "La2NiMnO6", "space_group": "R-3", "property": "shifts of the vibrations at Γ with pressure", "method": {"name": "harmonic modes at Γ, from force constants by displacements in r²SCAN+U, in cells with 2% less and more volume, with the shape and atoms relaxed, in the same magnetic order", "program": "The DFT code, with our own scripts for the modes and their slopes", "known_error": "We haven't tested a magnet's slopes against measurement, but in 14 insulators without moments, half of 62 measured slopes, all under 10 cm⁻¹ per GPa, were met within 0.4."}, "notes": ["A Grüneisen parameter is −d ln ν/d ln V, and a slope is that times the frequency over the bulk modulus, both at zero pressure and 0 K.", "In our tests, two codes' Grüneisen parameters differed by up to 0.15 for lines above 170 cm⁻¹, and mostly by up to 0.4 for those from 90 to 150, and none under 90 was compared. For a line near 90 cm⁻¹ that pressure softens fast, they were −5.9 and −4.4.", "Polar modes are taken at their transverse frequencies.", "The remaining notes are on the crystal's structure and ground state.", "In our tests on oxides, the gap in r²SCAN with a U missed measured ones by 0.5 eV on average, and was about as often too wide as too narrow.", "r²SCAN+U can choose the wrong magnetic order, or give one to a crystal that really has none."], "structure": {"cell": {"a": 5.521, "c": 13.227}, "sites": [["La", "6c", 0, 0, 0.2501], ["Ni", "3a", 0, 0, 0], ["Mn", "3b", 0, 0, 0.5], ["O", "18f", 0.0127, 0.4463, 0.2483]], "relaxed_in": "r²SCAN+U (U = 2.4 eV on Ni and 1.7 eV on Mn)", "starting_structure": "a calculated one from the Open Quantum Materials Database"}, "values": {"highest_mode_slope_cm-1_per_GPa": 6.1, "highest_mode_gruneisen_parameter": 1.64, "least_gruneisen_parameter_of_modes_from_50_cm-1": -0.31, "modes": [{"frequency_cm-1": 51, "symmetry": "Eg", "allowed_in": "Raman", "gruneisen_parameter": 5.1, "slope_cm-1_per_GPa": 1.5, "kinetic_energy_and_motion": "O 83%, La 17%"}, {"frequency_cm-1": 120, "symmetry": "Ag", "allowed_in": "Raman", "gruneisen_parameter": 3.3, "slope_cm-1_per_GPa": 2.2, "kinetic_energy_and_motion": "La 99%"}, {"frequency_cm-1": 129, "symmetry": "Au", "allowed_in": "infrared", "gruneisen_parameter": 4.5, "slope_cm-1_per_GPa": 3.3, "kinetic_energy_and_motion": "La 42%, O 36%"}, {"frequency_cm-1": 164, "symmetry": "Eu", "allowed_in": "infrared", "gruneisen_parameter": 2.0, "slope_cm-1_per_GPa": 1.9, "kinetic_energy_and_motion": "La 40%, O 29%, Ni 18%"}, {"frequency_cm-1": 166, "symmetry": "Eg", "allowed_in": "Raman", "gruneisen_parameter": 0.6, "slope_cm-1_per_GPa": 0.5, "kinetic_energy_and_motion": "La 83%, O 17%"}, {"frequency_cm-1": 260, "symmetry": "Eu", "allowed_in": "infrared", "gruneisen_parameter": 1.62, "slope_cm-1_per_GPa": 2.4, "kinetic_energy_and_motion": "O 73%, Ni 25%"}, {"frequency_cm-1": 267, "symmetry": "Ag", "allowed_in": "Raman", "gruneisen_parameter": -0.31, "slope_cm-1_per_GPa": -0.5, "kinetic_energy_and_motion": "O 100%"}, {"frequency_cm-1": 272, "symmetry": "Au", "allowed_in": "infrared", "gruneisen_parameter": 1.77, "slope_cm-1_per_GPa": 2.7, "kinetic_energy_and_motion": "Ni 71%, O 27%"}, {"frequency_cm-1": 306, "symmetry": "Eu", "allowed_in": "infrared", "gruneisen_parameter": 1.67, "slope_cm-1_per_GPa": 2.9, "kinetic_energy_and_motion": "Ni 43%, O 42%"}, {"frequency_cm-1": 376, "symmetry": "Ag", "allowed_in": "Raman", "gruneisen_parameter": 0.88, "slope_cm-1_per_GPa": 1.9, "kinetic_energy_and_motion": "O 99%"}, {"frequency_cm-1": 385, "symmetry": "Au", "allowed_in": "infrared", "gruneisen_parameter": 0.89, "slope_cm-1_per_GPa": 1.9, "kinetic_energy_and_motion": "O 55%, Mn 40%"}, {"frequency_cm-1": 406, "symmetry": "Au", "allowed_in": "infrared", "gruneisen_parameter": 0.31, "slope_cm-1_per_GPa": 0.7, "kinetic_energy_and_motion": "O 79%, Mn 20%"}, {"frequency_cm-1": 418, "symmetry": "Eu", "allowed_in": "infrared", "gruneisen_parameter": 0.78, "slope_cm-1_per_GPa": 1.8, "kinetic_energy_and_motion": "Mn 52%, O 47%"}, {"frequency_cm-1": 432, "symmetry": "Eg", "allowed_in": "Raman", "gruneisen_parameter": 0.71, "slope_cm-1_per_GPa": 1.7, "kinetic_energy_and_motion": "O 100%"}, {"frequency_cm-1": 530, "symmetry": "Eg", "allowed_in": "Raman", "gruneisen_parameter": 2.3, "slope_cm-1_per_GPa": 6.8, "kinetic_energy_and_motion": "O 100%; stretches Ni–O and Mn–O"}, {"frequency_cm-1": 555, "symmetry": "Au", "allowed_in": "infrared", "gruneisen_parameter": 2.43, "slope_cm-1_per_GPa": 7.5, "kinetic_energy_and_motion": "O 84%, Mn 15%; stretches Mn–O and Ni–O"}, {"frequency_cm-1": 580, "symmetry": "Eu", "allowed_in": "infrared", "gruneisen_parameter": 2.15, "slope_cm-1_per_GPa": 7.0, "kinetic_energy_and_motion": "O 90%; stretches Mn–O and Ni–O"}, {"frequency_cm-1": 666, "symmetry": "Ag", "allowed_in": "Raman", "gruneisen_parameter": 1.64, "slope_cm-1_per_GPa": 6.1, "kinetic_energy_and_motion": "O 100%; stretches Mn–O and Ni–O"}], "bulk_modulus_GPa": 179, "percent_change_of_axes_for_1_percent_of_volume": {"a": 0.33, "c": 0.34}}, "ground_state": {"method": "r²SCAN+U", "program": "dft", "energy_above_hull_meV_per_atom": 0, "magnetic_order": "ferromagnetic"}, "notes_on_the_results": {"notes": ["A separate calculation of its harmonic spectrum, by frozen waves, found no imaginary mode at its own wavevectors."]}, "run_times": {"this_property": ["r²SCAN+U relaxation in a fixed cell, 5 runs (10 atoms, 7×7×7 k-mesh, spin-polarised): from 9 s (1 step) to 18 s (4 steps) on 16 vCPUs (AMD EPYC), summing to 61 s.", "r²SCAN+U finite-difference Γ-point phonons with their ground state, 3 runs (10 atoms, 5×5×5 k-mesh, spin-polarised): 66 to 79 s each on 16 vCPUs (AMD EPYC), summing to 3.6 min.", "Together these used 74 vCPU-minutes."]}}